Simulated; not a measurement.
{"formula": "Ca4PtO6", "space_group": "R-3c", "property": "vacancy", "of": {"defect": "Pt vacancy", "charge": 0}, "method": {"name": "r²SCAN supercell, relaxed in a fixed cell", "program": "dft", "known_error": "In 25 pure metals the vacancy's energy was 0.3 eV from the measured one on average and up to 1.1 eV off, and five vacancies other than O's in compounds with a gap were 0.2 to 1.1 eV too low; no alloy or metallic compound was checked, and of magnetic compounds only two oxides, whose O vacancies were 0.3 and 0.9 eV too high."}, "notes": ["It is in a supercell of 88 atoms that repeats every 11.2 Å.", "In the compound the chemical potential of Pt is at most its element's, and wherever it is lower, the vacancy costs less by as much.", "Only the neutral defect was calculated, though in a crystal with a gap a charged one may cost less.", "The values leave out spin–orbit coupling.", "The remaining notes are on the crystal's structure and ground state.", "In our tests on compounds of Rh, Ir, Pd, Pt or Au with oxygen or a halogen, the gap in r²SCAN was typically 30 to 50% narrower than HSE06's, which may itself be too wide."], "caution": "Some of these results are doubtful; see the notes after them.", "structure": {"cell": {"a": 9.317, "c": 11.209}, "sites": [["Ca", "6a", 0, 0, 0.25], ["Ca", "18e", 0.3635, 0, 0.25], ["Pt", "6b", 0, 0, 0], ["O", "36f", 0.0334, 0.1923, 0.3951]], "relaxed_in": "r²SCAN", "starting_structure": "a measured one from the Crystallography Open Database"}, "values": {"formation_energy_with_its_atom_put_in_its_element_eV": 5.94, "the_same_with_no_atom_moved_eV": 7.46, "element_as": "fcc Pt (space group Fm-3m)", "change_of_net_moment_muB": null}, "ground_state": {"method": "r²SCAN", "program": "dft", "energy_above_hull_meV_per_atom": 5, "magnetic_order": "none"}, "notes_on_the_results": {"notes": ["Relaxing moves the nearest atoms: 6 O by 0.22 Å outwards.", "It has no moment. A state with 4.0 μB lies 0.09 eV lower in this cell. It was set aside, since it lies higher once each has its estimated correction for band filling. That estimate is rough for such a vacancy, so its moment is unsure. The crystal's gap in r²SCAN is 2.86 eV, and the vacancy leaves 4.0 holes in the valence band or near it. Electrons or holes crowd the band of so small a cell, and an estimate of that, 0.38 eV, has been taken off the energy. Even so, the vacancy's energy can lie 0.5 eV from a lone one's.", "Many real oxides, nitrides and halides trap a hole on one or two anions beside a cation's vacancy, and a functional without exact exchange tends to spread it. So such a vacancy's empty levels may lie much deeper in the gap, and nothing here shows that it is a shallow acceptor.", "One Ca lies 6.4 Å away, about as far as the supercell reaches, yet its bond to one O, which is 4.6 Å from the defect, goes from 2.73 to 2.59 Å. So the distortion may be that of the defect and its copies together, and a lone one's may differ. A learned potential (PET-OMat) gave DFT its first guess. It also pushed the atoms around this vacancy to look for other minima, and the lowest that it reached in that way led DFT to a higher form. Five further starting structures for DFT had a new bond or two between the vacancy's anions, or one anion moved into the empty site. Those gave no clearly lower form. Also relaxed: the same site from a pushed guess, 0.46 eV higher (its largest move is O's 0.99 Å and its shortest new contact is O–O at 1.50 Å); the same site from a starting structure with an anion in the empty site, 0.55 eV higher (its largest move is O's 1.69 Å and its shortest new contact is O–O at 1.46 Å); the same site from a starting structure with bonded anions, 0.74 eV higher (its largest move is O's 0.99 Å and its shortest new contact is O–O at 1.40 Å); the same site from a starting structure with bonded anions, 1.42 eV higher; the same site from a starting structure with bonded anions, 1.52 eV higher."]}, "run_times": {"this_property": ["The learned potential PET-OMat, relaxations of a supercell with a vacancy (87 atoms, 1 defect position): 48 s on 16 vCPUs (AMD EPYC).", "r²SCAN relaxation in a fixed cell, 12 runs (4 k-points): from 23 s (88 atoms, 4 steps) to 3.6 min (87 atoms, spin-polarised, 17 steps) on 16 vCPUs, summing to 15 min.", "r²SCAN single point, 18 runs (87 atoms): from 26 s (4 k-points, spin-polarised) to 4.1 min (3×3×3 k-mesh, spin-polarised) on 16 vCPUs (Intel Xeon), summing to 17 min.", "r²SCAN single point, 3 runs: from 8 s (22 atoms, 16 k-points) to 49 s (87 atoms, 4 k-points) on 4 vCPUs (Intel Xeon), summing to 72 s.", "r²SCAN single point (87 atoms, 4 k-points, spin-polarised): 2.8 min on 4 vCPUs (Intel Xeon).", "Together these used 8.9 vCPU-hours.", "Its runs, timed or not, include those on the perfect crystal, but not any shared ones behind its element's energy."]}}